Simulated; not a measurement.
{"formula": "CoRh2Ir", "space_group": "Pmmm", "property": "orbital make-up of the electronic states", "method": {"name": "r²SCAN, with Löwdin's projections of the states", "program": "our DFT code", "known_error": "In our tests on 61 crystals, our DFT code and VASP agreed within 0.05 eV on a centre and 1 point on a share nine times in ten, but another choice of orbitals often changes a share by 10 to 60% of itself, and typically moves a centre by 0.1 eV, or by 0.3 for an early metal's d and 0.7 for a metal's p."}, "notes": ["Our DFT code projects the states on free atoms' orbitals, made orthogonal by Löwdin's method, and our own script averages over energy, so counts and shares are approximate.", "A shell's centre is the mean energy of the middle 80% of its filled states, over all its element's atoms, and its marks are the means around their 10% and 90% points. Its count includes its share of the bonds, so a formally empty shell has one too.", "Energies are from the Fermi level, and states are counted down to −12 eV. A shell may have gaps between its marks, so its centre is a mean and needn't be a level. Weight in a distant band can pull a mark far out, and the centre too.", "Densities of states are of both spins, and are converged to about 5%, except beside narrow peaks and in dips. Those at the Fermi level are averaged over about 0.1 eV, so beside a steep edge they take in its tail.", "The rest of the states lies in shells that aren't named, such as most elements' outer s, or in no orbital, as between the atoms. Most metals' empty p shells aren't projected on, so their neighbours' counts and shares take in part of that weight.", "These states are calculated without spin–orbit coupling, which would split Ir 5d.", "The remaining notes are on the crystal's structure and ground state.", "r²SCAN puts the magnetic metals Cr, Fe and Co too low in energy beside many of their compounds, so one that has been made can seem unstable, most of all where that element is among its competing phases.", "r²SCAN can give a metal moments that are too large, or that the real one lacks, and can choose the wrong order."], "values": {"filled_shells": {"Co 3d": {"electrons_per_atom": 7.6, "centre_eV": -2.71, "lower_mark_eV": -4.9, "upper_mark_eV": -0.6}, "Rh 4d": {"electrons_per_atom": 8.2, "centre_eV": -3.23, "lower_mark_eV": -5.9, "upper_mark_eV": -0.8}, "Ir 5d": {"electrons_per_atom": 7.8, "centre_eV": -3.76, "lower_mark_eV": -6.2, "upper_mark_eV": -0.8}}, "states_at_the_fermi_level_per_eV_per_atom": 1.15, "mean_states_per_eV_per_atom_in_ranges_from_the_fermi_level": {"−1.5 to 0 eV": 1.22, "−0.3 to 0 eV": 1.02, "0 to 0.3 eV": 1.24, "0 to 1.5 eV": 1.09}, "shares_at_the_fermi_level_percent": {"Rh 4d": 41, "Co 3d": 29, "Ir 5d": 24, "the rest": 6}, "states_at_the_fermi_level_per_eV_per_atom_of_its_element": {"Co 3d": 1.34, "Rh 4d": 0.94, "Ir 5d": 1.13}}, "structure": {"cell": {"a": 2.673, "b": 3.766, "c": 5.276}, "sites": [["Co", "1a", 0, 0, 0], ["Rh", "2t", 0.5, 0.5, 0.2447], ["Ir", "1c", 0, 0, 0.5]], "relaxed_in": "r²SCAN", "starting_structure": "a calculated one from the Alexandria database"}, "ground_state": {"method": "r²SCAN", "program": "our DFT code", "energy_above_hull_meV_per_atom": 58, "magnetic_order": "antiferromagnetic"}, "notes_on_the_results": {"notes": ["Within 1.5 eV of the Fermi level the density of states, per eV and atom and averaged over about 0.1 eV, is highest (1.61) at −1.45 eV. Within 1.5 eV of the Fermi level it is lowest (0.37) at the upper end of that range."]}, "run_times": {"this_property": ["Our DFT code, r²SCAN single point with density of states (8 atoms, 520 k-points, 2,856-point k-mesh for the density of states, spin-polarised): 54 s on 16 vCPUs (Intel Xeon)."]}}